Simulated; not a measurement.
{"formula": "SrRh4As3", "space_group": "P4/mmm", "property": "orbital make-up of the electronic states", "method": {"name": "r²SCAN, with Löwdin's projections of the states", "program": "our DFT code", "known_error": "In our tests on 61 crystals, our DFT code and VASP agreed within 0.05 eV on a centre and 1 point on a share nine times in ten, but another choice of orbitals often changes a share by 10 to 60% of itself, and typically moves a centre by 0.1 eV, or by 0.3 for an early metal's d and 0.7 for a metal's p."}, "notes": ["Our DFT code projects the states on free atoms' orbitals, made orthogonal by Löwdin's method, and our own script averages over energy, so counts and shares are approximate.", "A shell's centre is the mean energy of the middle 80% of its filled states, over all its element's atoms, and its marks are the means around their 10% and 90% points. Its count includes its share of the bonds, so a formally empty shell has one too.", "Energies are from the Fermi level, and states are counted down to −12 eV, or −17 for As 4s and As 4p. A shell may have gaps between its marks, so its centre is a mean and needn't be a level. Weight in a distant band can pull a mark far out, and the centre too.", "Densities of states are of both spins, and are converged to about 5%, except beside narrow peaks and in dips. Those at the Fermi level are averaged over about 0.1 eV, so beside a steep edge they take in its tail.", "The rest of the states lies in shells that aren't named, such as most elements' outer s, or in no orbital, as between the atoms. Most metals' empty p shells aren't projected on, so their neighbours' counts and shares take in part of that weight.", "The empty d shell of Sr is projected on for the shares, and not for the counts.", "The d shell of Sr is wide enough to take in part of the neighbours' states, so its weight at the Fermi level can be too high."], "values": {"filled_shells": {"Rh 4d": {"electrons_per_atom": 8.3, "centre_eV": -3.01, "lower_mark_eV": -5.4, "upper_mark_eV": -1.3}, "As 4s": {"electrons_per_atom": 1.6, "centre_eV": -12.23, "lower_mark_eV": -13.1, "upper_mark_eV": -6.8}, "As 4p": {"electrons_per_atom": 3.6, "centre_eV": -4.67, "lower_mark_eV": -6.4, "upper_mark_eV": -1.4}}, "states_at_the_fermi_level_per_eV_per_atom": 0.36, "mean_states_per_eV_per_atom_in_ranges_from_the_fermi_level": {"−1.5 to 0 eV": 0.54, "−0.3 to 0 eV": 0.37, "0 to 0.3 eV": 0.39, "0 to 1.5 eV": 0.58}, "shares_at_the_fermi_level_percent": {"Rh 4d": 51, "As 4p": 27, "Sr 4d": 8, "As 4s": 5, "the rest": 9}, "states_at_the_fermi_level_per_eV_per_atom_of_its_element": {"Sr 4d": 0.22, "Rh 4d": 0.37, "As 4s": 0.046, "As 4p": 0.26}}, "structure": {"cell": {"a": 4.047, "c": 8.863}, "sites": [["Sr", "1a", 0, 0, 0], ["Rh", "4i", 0, 0.5, 0.3358], ["As", "1b", 0, 0, 0.5], ["As", "2h", 0.5, 0.5, 0.186]], "relaxed_in": "r²SCAN", "starting_structure": "a calculated one from the Alexandria database"}, "ground_state": {"method": "r²SCAN", "program": "our DFT code", "energy_above_hull_meV_per_atom": 0, "magnetic_order": "none"}, "notes_on_the_results": {"notes": ["Within 1.5 eV of the Fermi level the density of states, per eV and atom and averaged over about 0.1 eV, is highest (1.33) at the lower end of that range. Within 1.5 eV of the Fermi level it is lowest (0.36) at the Fermi level."]}, "run_times": {"this_property": ["Our DFT code, r²SCAN single point with density of states, 2 runs (8 atoms, 324 k-points, 2,048-point k-mesh for the density of states): 14 to 16 s each on 16 vCPUs (AMD EPYC).", "Of these, the runs added for the analysis of the shells (methods run: r²SCAN) used 4.3 vCPU-minutes.", "Of these, the runs added for the analysis of the Fermi level (methods run: r²SCAN) used 3.7 vCPU-minutes.", "A calculation may also rest on runs that weren't added for it."]}}